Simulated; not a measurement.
{"material": "monolayer WSe₂ on TiC(100)", "family": "contacts to monolayer semiconductors", "design": {"channel": "WSe2", "contact": "TiC", "face": null}, "system": "monolayer WSe₂ on TiC(100)", "channel": "WSe₂", "contact": "TiC", "contact_structure": "rock salt", "contact_face": "(100)", "method": "One unstrained sheet on a slab of the contact, relaxed in r²SCAN+rVV10 by our DFT code, with 0.1 eV of Gaussian smearing, from a structure that the learned potential PET-MAD had chosen and relaxed. The free sheet's HSE06 band edges, with spin–orbit shifts from r²SCAN in VASP, are placed by the electrostatic potential at the sheet's innermost atoms. The values are the cells' weighted mean.", "check_against_measurements": {"summary": "Against published spectra of 18 monolayers on clean conductors (such as those of Bruix et al.), hole barriers were 0.20 eV off (root mean square, and 0.64 at worst), and the change from one channel to another 0.13 eV off, while three monolayer transistors' electron barriers (Xing et al. and Liu et al.) were 0.16 to 0.63 eV under the calculated ones. The change from one contact to another is much less sure: in those spectra it was 0.23 eV off, no better than predicting no change (0.20), and in devices, mostly of thicker flakes that were calculated as one sheet, it was 0.34 eV off against 0.42, a gain that rests on one laboratory's series, with only 5 of 14 large calculated changes measured at half their size or more. One more measured contact gave no result, as its relaxation didn't settle. A later comparison, with one spectrum each of MoSSe, WSSe, PtTe₂, phosphorene, arsenene and PbI₂ (such as that of Sakano et al.), was worse: their hole barriers were 0.38 eV off (0.73 for phosphorene), and a change of channel 0.41 eV, against 0.73 for predicting none. Beyond those, only the dichalcogenides of Mo and W, PtSe₂, InSe and GaSe were compared. The other properties, the metallic compounds and most of the other contacts weren't.", "properties": {"electron barrier": {"bar": "missed, with an error of 0.23 eV in a change of contact in spectra, against 0.20 for predicting no change, though it met the bar in devices and, over all the spectra, for a change of channel", "least_change_taken_as_resolved": "0.45 eV"}, "hole barrier": {"bar": "missed, with an error of 0.23 eV in a change of contact in spectra, against 0.20 for predicting no change, though it met the bar in devices and, over all the spectra, for a change of channel", "least_change_taken_as_resolved": "0.45 eV"}}, "failed": {"a barrier's change between two contacts, against spectra": "an error in a change of 0.23 eV, against a bar of 0.40 and 0.20 for predicting no change, though it beat that against devices"}}, "limits": "This is an ideal, clean and static contact to an undoped sheet, unlike a metal that is evaporated straight onto one. The free sheet's edges are moved rigidly, which leaves out the contact's screening of the gap and the mixing of their states. Barriers read from transistors can be far lower. Only pure Fe, Co and Ni have spin, and no charge density wave is looked for, though a contact's free top layer can relax into one. The sheet can shift one thin slab's work function by up to about 0.3 eV.", "definitions": "The electron barrier is the sheet's conduction edge less the Fermi level, and the hole barrier the Fermi level less its valence edge. The spacing is between the two facing planes of atoms. The work of separation parts the two without letting either relax.", "free_sheet": {"structure": "2H", "lattice_A": [3.299, 3.299], "ionisation_energy_eV": 5.229, "electron_affinity_eV": 3.48}, "values": {"electron_barrier_eV": 0.984, "hole_barrier_eV": 0.765, "work_function_of_slab_underside_eV": 4.63, "vacuum_level_change_on_adding_sheet_eV": -0.153, "rigid_work_of_separation_J_per_m2": 0.426, "spacing_between_outer_planes_A": 3.272}, "cells": [{"contact_thickness": "5 planes", "contact_strains": [0.0398, -0.029], "area_A2": 113.09, "weight": 0.5, "values": {"electron_barrier_eV": 1.011, "hole_barrier_eV": 0.738, "work_function_of_slab_underside_eV": 4.658, "vacuum_level_change_on_adding_sheet_eV": -0.153, "rigid_work_of_separation_J_per_m2": 0.427, "spacing_between_outer_planes_A": 3.269}, "largest_force_eV_per_A": 0.007, "structure_from_learned_potential": {"cell_A": [[-9.896, 0.0, 0.0], [3.299, -11.427, 0.0], [0.0, 0.0, 29.169]], "symbols": ["W", "Se", "Se", "W", "Se", "Se", "W", "Se", "Se", "W", "Se", "Se", "W", "Se", "Se", "W", "Se", "Se", "W", "Se", "Se", "W", "Se", "Se", "W", "Se", "Se", "W", "Se", "Se", "W", "Se", "Se", "W", "Se", "Se", "Ti", "Ti", "Ti", "Ti", "Ti", "Ti", "Ti", "Ti", "Ti", "Ti", "Ti", "Ti", "C", "C", "C", "C", "C", "C", "C", "C", "C", "C", "C", "C", "Ti", "Ti", "Ti", "Ti", "Ti", "Ti", "Ti", "Ti", "Ti", "Ti", "Ti", "Ti", "C", "C", "C", "C", "C", "C", "C", "C", "C", "C", "C", "C", "Ti", "Ti", "Ti", "Ti", "Ti", "Ti", "Ti", "Ti", "Ti", "Ti", "Ti", "Ti", "C", "C", "C", "C", "C", "C", "C", "C", "C", "C", "C", "C", "Ti", "Ti", "Ti", "Ti", "Ti", "Ti", "Ti", "Ti", "Ti", "Ti", "Ti", "Ti", "C", "C", "C", "C", "C", "C", "C", "C", "C", "C", "C", "C", "Ti", "Ti", "Ti", "Ti", "Ti", "Ti", "Ti", "Ti", "Ti", "Ti", "Ti", "Ti", "C", "C", "C", "C", "C", "C", "C", "C", "C", "C", "C", "C"], "positions_A": [[-10.482, -13.01, 20.442], [-10.464, -11.122, 22.128], [-10.448, -11.085, 18.812], [-12.112, -10.148, 20.472], [-12.125, -8.26, 22.17], [-12.108, -8.221, 18.861], [-13.779, -7.286, 20.506], [-13.806, -5.369, 22.153], [-13.803, -5.391, 18.838], [-7.177, -13.022, 20.432], [-7.152, -11.13, 22.12], [-7.149, -11.111, 18.779], [-8.801, -10.167, 20.473], [-8.806, -8.272, 22.166], [-8.809, -8.261, 18.848], [-10.466, -7.305, 20.519], [-10.484, -5.381, 22.161], [-10.507, -5.432, 18.845], [-12.147, -4.444, 20.486], [-12.131, -2.524, 22.12], [-12.136, -2.563, 18.797], [-3.891, -13.0, 20.417], [-3.874, -11.119, 22.115], [-3.854, -11.063, 18.775], [-5.512, -10.15, 20.453], [-5.524, -8.263, 22.157], [-5.514, -8.227, 18.829], [-7.172, -7.297, 20.494], [-7.192, -5.377, 22.143], [-7.212, -5.416, 18.81], [-8.847, -4.447, 20.464], [-8.827, -2.526, 22.103], [-8.843, -2.564, 18.758], [-5.561, -4.427, 20.459], [-5.55, -2.516, 22.104], [-5.543, -2.522, 18.769], [-6.041, -1.912, 15.593], [-3.025, -0.948, 15.579], [-0.006, 0.003, 15.597], [-5.212, -4.766, 15.58], [-2.193, -3.802, 15.579], [0.828, -2.851, 15.603], [-4.402, -7.625, 15.58], [-1.373, -6.663, 15.582], [1.659, -5.707, 15.585], [-3.579, -10.484, 15.595], [-0.554, -9.523, 15.575], [2.468, -8.569, 15.582], [-5.506, -9.53, 15.652], [-2.484, -8.583, 15.641], [0.541, -7.601, 15.648], [-7.976, -0.954, 15.656], [-1.664, -11.439, 15.648], [1.362, -10.463, 15.65], [-7.138, -3.806, 15.655], [-4.112, -2.864, 15.647], [-1.092, -1.888, 15.649], [-6.316, -6.666, 15.652], [-3.28, -5.72, 15.642], [-0.263, -4.74, 15.645], [-7.972, -0.952, 13.489], [-1.649, -11.427, 13.489], [1.374, -10.475, 13.489], [-7.147, -3.809, 13.489], [-4.124, -2.857, 13.489], [-1.1, -1.904, 13.489], [-6.323, -6.666, 13.489], [-3.299, -5.714, 13.489], [-0.275, -4.761, 13.489], [-5.498, -9.523, 13.489], [-2.474, -8.57, 13.489], [0.55, -7.618, 13.489], [2.474, -8.57, 13.507], [-4.398, -7.618, 13.507], [-1.374, -6.666, 13.507], [3.299, -11.427, 13.507], [-3.574, -10.475, 13.507], [-0.55, -9.523, 13.507], [0.825, -2.857, 13.507], [-6.048, -1.904, 13.507], [-3.024, -0.952, 13.507], [1.649, -5.714, 13.507], [-5.223, -4.761, 13.507], [-2.199, -3.809, 13.507], [0.0, 0.0, 11.334], [-3.574, -10.475, 11.334], [-0.55, -9.523, 11.334], [0.825, -2.857, 11.334], [-6.048, -1.904, 11.334], [-3.024, -0.952, 11.334], [1.649, -5.714, 11.334], [-5.223, -4.761, 11.334], [-2.199, -3.809, 11.334], [2.474, -8.57, 11.334], [-4.398, -7.618, 11.334], [-1.374, -6.666, 11.334], [0.55, -7.618, 11.334], [-6.323, -6.666, 11.334], [-3.299, -5.714, 11.334], [1.374, -10.475, 11.334], [-5.498, -9.523, 11.334], [-2.474, -8.57, 11.334], [-1.1, -1.904, 11.334], [-7.972, -0.952, 11.334], [-1.649, -11.427, 11.334], [-0.275, -4.761, 11.334], [-7.147, -3.809, 11.334], [-4.124, -2.857, 11.334], [1.374, -10.475, 9.186], [-5.498, -9.523, 9.186], [-2.474, -8.57, 9.186], [-1.1, -1.904, 9.186], [-7.972, -0.952, 9.186], [-1.649, -11.427, 9.186], [-0.275, -4.761, 9.186], [-7.147, -3.809, 9.186], [-4.124, -2.857, 9.186], [0.55, -7.618, 9.186], [-6.323, -6.666, 9.186], [-3.299, -5.714, 9.186], [-1.374, -6.666, 9.174], [1.649, -5.714, 9.174], [-5.223, -4.761, 9.174], [-0.55, -9.523, 9.174], [2.474, -8.57, 9.174], [-4.398, -7.618, 9.174], [-3.024, -0.952, 9.174], [3.299, -11.427, 9.174], [-3.574, -10.475, 9.174], [-2.199, -3.809, 9.174], [0.825, -2.857, 9.174], [-6.048, -1.904, 9.174], [-0.55, -9.523, 7.099], [2.474, -8.57, 7.099], [-4.398, -7.618, 7.099], [-3.024, -0.952, 7.099], [3.299, -11.427, 7.099], [-3.574, -10.475, 7.099], [-2.199, -3.809, 7.099], [0.825, -2.857, 7.099], [-6.048, -1.904, 7.099], [-1.374, -6.666, 7.099], [1.649, -5.714, 7.099], [-5.223, -4.761, 7.099], [-3.299, -5.714, 7.0], [-0.275, -4.761, 7.0], [-7.147, -3.809, 7.0], [-2.474, -8.57, 7.0], [0.55, -7.618, 7.0], [-6.323, -6.666, 7.0], [-1.649, -11.427, 7.0], [1.374, -10.475, 7.0], [-5.498, -9.523, 7.0], [-4.124, -2.857, 7.0], [-1.1, -1.904, 7.0], [-7.972, -0.952, 7.0]]}, "structure_after_dft": {"cell_A": [[-9.896, 0.0, 0.0], [3.299, -11.427, 0.0], [0.0, 0.0, 29.169]], "symbols": ["W", "Se", "Se", "W", "Se", "Se", "W", "Se", "Se", "W", "Se", "Se", "W", "Se", "Se", "W", "Se", "Se", "W", "Se", "Se", "W", "Se", "Se", "W", "Se", "Se", "W", "Se", "Se", "W", "Se", "Se", "W", "Se", "Se", "Ti", "Ti", "Ti", "Ti", "Ti", "Ti", "Ti", "Ti", "Ti", "Ti", "Ti", "Ti", "C", "C", "C", "C", "C", "C", "C", "C", "C", "C", "C", "C", "Ti", "Ti", "Ti", "Ti", "Ti", "Ti", "Ti", "Ti", "Ti", "Ti", "Ti", "Ti", "C", "C", "C", "C", "C", "C", "C", "C", "C", "C", "C", "C", "Ti", "Ti", "Ti", "Ti", "Ti", "Ti", "Ti", "Ti", "Ti", "Ti", "Ti", "Ti", "C", "C", "C", "C", "C", "C", "C", "C", "C", "C", "C", "C", "Ti", "Ti", "Ti", "Ti", "Ti", "Ti", "Ti", "Ti", "Ti", "Ti", "Ti", "Ti", "C", "C", "C", "C", "C", "C", "C", "C", "C", "C", "C", "C", "Ti", "Ti", "Ti", "Ti", "Ti", "Ti", "Ti", "Ti", "Ti", "Ti", "Ti", "Ti", "C", "C", "C", "C", "C", "C", "C", "C", "C", "C", "C", "C"], "positions_A": [[-10.482, -13.01, 20.521], [-10.465, -11.117, 22.201], [-10.456, -11.09, 18.871], [-12.112, -10.148, 20.546], [-12.122, -8.258, 22.238], [-12.109, -8.229, 18.914], [-13.772, -7.29, 20.574], [-13.798, -5.374, 22.224], [-13.792, -5.394, 18.901], [-7.18, -13.019, 20.516], [-7.158, -11.122, 22.192], [-7.156, -11.108, 18.853], [-8.806, -10.162, 20.545], [-8.808, -8.268, 22.233], [-8.81, -8.253, 18.902], [-10.464, -7.305, 20.584], [-10.482, -5.386, 22.231], [-10.495, -5.424, 18.904], [-12.138, -4.446, 20.559], [-12.132, -2.526, 22.195], [-12.136, -2.56, 18.864], [-3.891, -13.0, 20.504], [-3.874, -11.112, 22.19], [-3.862, -11.071, 18.85], [-5.515, -10.147, 20.532], [-5.522, -8.259, 22.225], [-5.514, -8.227, 18.89], [-7.17, -7.297, 20.566], [-7.188, -5.381, 22.216], [-7.205, -5.408, 18.88], [-8.842, -4.446, 20.544], [-8.83, -2.526, 22.182], [-8.845, -2.558, 18.841], [-5.551, -4.431, 20.538], [-5.546, -2.517, 22.182], [-5.546, -2.526, 18.847], [-6.04, -1.912, 15.571], [-3.025, -0.948, 15.556], [-0.008, 0.003, 15.576], [-5.215, -4.766, 15.554], [-2.196, -3.801, 15.559], [0.83, -2.85, 15.582], [-4.405, -7.627, 15.558], [-1.374, -6.662, 15.558], [1.657, -5.709, 15.564], [-3.58, -10.486, 15.576], [-0.554, -9.524, 15.555], [2.467, -8.57, 15.557], [-5.506, -9.528, 15.654], [-2.481, -8.577, 15.647], [0.543, -7.611, 15.647], [-7.972, -0.956, 15.658], [-1.655, -11.434, 15.649], [1.364, -10.469, 15.65], [-7.138, -3.811, 15.655], [-4.115, -2.86, 15.648], [-1.097, -1.896, 15.653], [-6.32, -6.669, 15.651], [-3.291, -5.717, 15.646], [-0.268, -4.751, 15.651], [-7.972, -0.952, 13.464], [-1.649, -11.427, 13.464], [1.374, -10.475, 13.464], [-7.147, -3.809, 13.464], [-4.124, -2.857, 13.464], [-1.1, -1.904, 13.464], [-6.323, -6.666, 13.464], [-3.299, -5.714, 13.464], [-0.275, -4.761, 13.464], [-5.498, -9.523, 13.464], [-2.474, -8.57, 13.464], [0.55, -7.618, 13.464], [2.474, -8.57, 13.49], [-4.398, -7.618, 13.49], [-1.374, -6.666, 13.49], [3.299, -11.427, 13.49], [-3.574, -10.475, 13.49], [-0.55, -9.523, 13.49], [0.825, -2.857, 13.49], [-6.048, -1.904, 13.49], [-3.024, -0.952, 13.49], [1.649, -5.714, 13.49], [-5.223, -4.761, 13.49], [-2.199, -3.809, 13.49], [0.0, 0.0, 11.322], [-3.574, -10.475, 11.322], [-0.55, -9.523, 11.322], [0.825, -2.857, 11.322], [-6.048, -1.904, 11.322], [-3.024, -0.952, 11.322], [1.649, -5.714, 11.322], [-5.223, -4.761, 11.322], [-2.199, -3.809, 11.322], [2.474, -8.57, 11.322], [-4.398, -7.618, 11.322], [-1.374, -6.666, 11.322], [0.55, -7.618, 11.32], [-6.323, -6.666, 11.32], [-3.299, -5.714, 11.32], [1.374, -10.475, 11.32], [-5.498, -9.523, 11.32], [-2.474, -8.57, 11.32], [-1.1, -1.904, 11.32], [-7.972, -0.952, 11.32], [-1.649, -11.427, 11.32], [-0.275, -4.761, 11.32], [-7.147, -3.809, 11.32], [-4.124, -2.857, 11.32], [1.374, -10.475, 9.18], [-5.498, -9.523, 9.18], [-2.474, -8.57, 9.18], [-1.1, -1.904, 9.18], [-7.972, -0.952, 9.18], [-1.649, -11.427, 9.18], [-0.275, -4.761, 9.18], [-7.147, -3.809, 9.18], [-4.124, -2.857, 9.18], [0.55, -7.618, 9.18], [-6.323, -6.666, 9.18], [-3.299, -5.714, 9.18], [-1.374, -6.666, 9.153], [1.649, -5.714, 9.153], [-5.223, -4.761, 9.153], [-0.55, -9.523, 9.153], [2.474, -8.57, 9.153], [-4.398, -7.618, 9.153], [-3.024, -0.952, 9.153], [3.299, -11.427, 9.153], [-3.574, -10.475, 9.153], [-2.199, -3.809, 9.153], [0.825, -2.857, 9.153], [-6.048, -1.904, 9.153], [-0.55, -9.523, 7.083], [2.474, -8.57, 7.083], [-4.398, -7.618, 7.083], [-3.024, -0.952, 7.083], [3.299, -11.427, 7.083], [-3.574, -10.475, 7.083], [-2.199, -3.809, 7.083], [0.825, -2.857, 7.083], [-6.048, -1.904, 7.083], [-1.374, -6.666, 7.083], [1.649, -5.714, 7.083], [-5.223, -4.761, 7.083], [-3.299, -5.714, 6.983], [-0.275, -4.761, 6.983], [-7.147, -3.809, 6.983], [-2.474, -8.57, 6.983], [0.55, -7.618, 6.983], [-6.323, -6.666, 6.983], [-1.649, -11.427, 6.983], [1.374, -10.475, 6.983], [-5.498, -9.523, 6.983], [-4.124, -2.857, 6.983], [-1.1, -1.904, 6.983], [-7.972, -0.952, 6.983]]}}, {"contact_thickness": "6 planes", "contact_strains": [0.0398, -0.029], "area_A2": 113.09, "weight": 0.5, "values": {"electron_barrier_eV": 0.956, "hole_barrier_eV": 0.793, "work_function_of_slab_underside_eV": 4.603, "vacuum_level_change_on_adding_sheet_eV": -0.153, "rigid_work_of_separation_J_per_m2": 0.425, "spacing_between_outer_planes_A": 3.276}, "largest_force_eV_per_A": 0.006, "structure_from_learned_potential": {"cell_A": [[-9.896, 0.0, 0.0], [3.299, -11.427, 0.0], [0.0, 0.0, 31.338]], "symbols": ["W", "Se", "Se", "W", "Se", "Se", "W", "Se", "Se", "W", "Se", "Se", "W", "Se", "Se", "W", "Se", "Se", "W", "Se", "Se", "W", "Se", "Se", "W", "Se", "Se", "W", "Se", "Se", "W", "Se", "Se", "W", "Se", "Se", "Ti", "Ti", "Ti", "Ti", "Ti", "Ti", "Ti", "Ti", "Ti", "Ti", "Ti", "Ti", "C", "C", "C", "C", "C", "C", "C", "C", "C", "C", "C", "C", "Ti", "Ti", "Ti", "Ti", "Ti", "Ti", "Ti", "Ti", "Ti", "Ti", "Ti", "Ti", "C", "C", "C", "C", "C", "C", "C", "C", "C", "C", "C", "C", "Ti", "Ti", "Ti", "Ti", "Ti", "Ti", "Ti", "Ti", "Ti", "Ti", "Ti", "Ti", "C", "C", "C", "C", "C", "C", "C", "C", "C", "C", "C", "C", "Ti", "Ti", "Ti", "Ti", "Ti", "Ti", "Ti", "Ti", "Ti", "Ti", "Ti", "Ti", "C", "C", "C", "C", "C", "C", "C", "C", "C", "C", "C", "C", "Ti", "Ti", "Ti", "Ti", "Ti", "Ti", "Ti", "Ti", "Ti", "Ti", "Ti", "Ti", "C", "C", "C", "C", "C", "C", "C", "C", "C", "C", "C", "C", "Ti", "Ti", "Ti", "Ti", "Ti", "Ti", "Ti", "Ti", "Ti", "Ti", "Ti", "Ti", "C", "C", "C", "C", "C", "C", "C", "C", "C", "C", "C", "C"], "positions_A": [[-10.482, -13.011, 22.611], [-10.464, -11.121, 24.298], [-10.448, -11.085, 20.981], [-12.112, -10.148, 22.641], [-12.125, -8.26, 24.338], [-12.108, -8.221, 21.03], [-13.778, -7.286, 22.675], [-13.805, -5.369, 24.322], [-13.803, -5.391, 21.006], [-7.177, -13.022, 22.602], [-7.152, -11.13, 24.289], [-7.149, -11.112, 20.948], [-8.8, -10.167, 22.642], [-8.806, -8.272, 24.335], [-8.808, -8.262, 21.016], [-10.466, -7.305, 22.688], [-10.483, -5.382, 24.33], [-10.506, -5.432, 21.014], [-12.146, -4.444, 22.655], [-12.13, -2.524, 24.289], [-12.135, -2.562, 20.966], [-3.89, -13.0, 22.586], [-3.874, -11.118, 24.284], [-3.854, -11.064, 20.944], [-5.513, -10.15, 22.622], [-5.524, -8.263, 24.325], [-5.514, -8.227, 20.997], [-7.172, -7.298, 22.663], [-7.191, -5.377, 24.312], [-7.211, -5.416, 20.979], [-8.846, -4.446, 22.633], [-8.827, -2.527, 24.272], [-8.842, -2.564, 20.928], [-5.56, -4.427, 22.628], [-5.55, -2.516, 24.273], [-5.542, -2.521, 20.938], [-6.041, -1.912, 17.761], [-3.025, -0.948, 17.748], [-0.006, 0.003, 17.765], [-5.212, -4.766, 17.748], [-2.193, -3.802, 17.748], [0.828, -2.851, 17.771], [-4.402, -7.625, 17.748], [-1.373, -6.663, 17.751], [1.659, -5.707, 17.754], [-3.579, -10.484, 17.763], [-0.555, -9.523, 17.744], [2.468, -8.569, 17.751], [-5.506, -9.53, 17.822], [-2.484, -8.583, 17.81], [0.541, -7.601, 17.817], [-7.976, -0.954, 17.824], [-1.664, -11.439, 17.817], [1.362, -10.463, 17.819], [-7.138, -3.806, 17.824], [-4.112, -2.864, 17.816], [-1.092, -1.888, 17.817], [-6.316, -6.666, 17.821], [-3.28, -5.72, 17.811], [-0.263, -4.74, 17.815], [-7.972, -0.952, 15.655], [-1.649, -11.427, 15.655], [1.374, -10.475, 15.655], [-7.147, -3.809, 15.655], [-4.124, -2.857, 15.655], [-1.1, -1.904, 15.655], [-6.323, -6.666, 15.655], [-3.299, -5.714, 15.655], [-0.275, -4.761, 15.655], [-5.498, -9.523, 15.655], [-2.474, -8.57, 15.655], [0.55, -7.618, 15.655], [2.474, -8.57, 15.676], [-4.398, -7.618, 15.676], [-1.374, -6.666, 15.676], [3.299, -11.427, 15.676], [-3.574, -10.475, 15.676], [-0.55, -9.523, 15.676], [0.825, -2.857, 15.676], [-6.048, -1.904, 15.676], [-3.024, -0.952, 15.676], [1.649, -5.714, 15.676], [-5.223, -4.761, 15.676], [-2.199, -3.809, 15.676], [0.0, 0.0, 13.502], [-3.574, -10.475, 13.502], [-0.55, -9.523, 13.502], [0.825, -2.857, 13.502], [-6.048, -1.904, 13.502], [-3.024, -0.952, 13.502], [1.649, -5.714, 13.502], [-5.223, -4.761, 13.502], [-2.199, -3.809, 13.502], [2.474, -8.57, 13.502], [-4.398, -7.618, 13.502], [-1.374, -6.666, 13.502], [0.55, -7.618, 13.506], [-6.323, -6.666, 13.506], [-3.299, -5.714, 13.506], [1.374, -10.475, 13.506], [-5.498, -9.523, 13.506], [-2.474, -8.57, 13.506], [-1.1, -1.904, 13.506], [-7.972, -0.952, 13.506], [-1.649, -11.427, 13.506], [-0.275, -4.761, 13.506], [-7.147, -3.809, 13.506], [-4.124, -2.857, 13.506], [1.374, -10.475, 11.338], [-5.498, -9.523, 11.338], [-2.474, -8.57, 11.338], [-1.1, -1.904, 11.338], [-7.972, -0.952, 11.338], [-1.649, -11.427, 11.338], [-0.275, -4.761, 11.338], [-7.147, -3.809, 11.338], [-4.124, -2.857, 11.338], [0.55, -7.618, 11.338], [-6.323, -6.666, 11.338], [-3.299, -5.714, 11.338], [-1.374, -6.666, 11.334], [1.649, -5.714, 11.334], [-5.223, -4.761, 11.334], [-0.55, -9.523, 11.334], [2.474, -8.57, 11.334], [-4.398, -7.618, 11.334], [-3.024, -0.952, 11.334], [3.299, -11.427, 11.334], [-3.574, -10.475, 11.334], [-2.199, -3.809, 11.334], [0.825, -2.857, 11.334], [-6.048, -1.904, 11.334], [-0.55, -9.523, 9.189], [2.474, -8.57, 9.189], [-4.398, -7.618, 9.189], [-3.024, -0.952, 9.189], [3.299, -11.427, 9.189], [-3.574, -10.475, 9.189], [-2.199, -3.809, 9.189], [0.825, -2.857, 9.189], [-6.048, -1.904, 9.189], [-1.374, -6.666, 9.189], [1.649, -5.714, 9.189], [-5.223, -4.761, 9.189], [-3.299, -5.714, 9.174], [-0.275, -4.761, 9.174], [-7.147, -3.809, 9.174], [-2.474, -8.57, 9.174], [0.55, -7.618, 9.174], [-6.323, -6.666, 9.174], [-1.649, -11.427, 9.174], [1.374, -10.475, 9.174], [-5.498, -9.523, 9.174], [-4.124, -2.857, 9.174], [-1.1, -1.904, 9.174], [-7.972, -0.952, 9.174], [-2.474, -8.57, 7.099], [0.55, -7.618, 7.099], [-6.323, -6.666, 7.099], [-1.649, -11.427, 7.099], [1.374, -10.475, 7.099], [-5.498, -9.523, 7.099], [-4.124, -2.857, 7.099], [-1.1, -1.904, 7.099], [-7.972, -0.952, 7.099], [-3.299, -5.714, 7.099], [-0.275, -4.761, 7.099], [-7.147, -3.809, 7.099], [-5.223, -4.761, 7.0], [-2.199, -3.809, 7.0], [0.825, -2.857, 7.0], [-4.398, -7.618, 7.0], [-1.374, -6.666, 7.0], [1.649, -5.714, 7.0], [-3.574, -10.475, 7.0], [-0.55, -9.523, 7.0], [2.474, -8.57, 7.0], [-6.048, -1.904, 7.0], [-3.024, -0.952, 7.0], [3.299, -11.427, 7.0]]}, "structure_after_dft": {"cell_A": [[-9.896, 0.0, 0.0], [3.299, -11.427, 0.0], [0.0, 0.0, 31.338]], "symbols": ["W", "Se", "Se", "W", "Se", "Se", "W", "Se", "Se", "W", "Se", "Se", "W", "Se", "Se", "W", "Se", "Se", "W", "Se", "Se", "W", "Se", "Se", "W", "Se", "Se", "W", "Se", "Se", "W", "Se", "Se", "W", "Se", "Se", "Ti", "Ti", "Ti", "Ti", "Ti", "Ti", "Ti", "Ti", "Ti", "Ti", "Ti", "Ti", "C", "C", "C", "C", "C", "C", "C", "C", "C", "C", "C", "C", "Ti", "Ti", "Ti", "Ti", "Ti", "Ti", "Ti", "Ti", "Ti", "Ti", "Ti", "Ti", "C", "C", "C", "C", "C", "C", "C", "C", "C", "C", "C", "C", "Ti", "Ti", "Ti", "Ti", "Ti", "Ti", "Ti", "Ti", "Ti", "Ti", "Ti", "Ti", "C", "C", "C", "C", "C", "C", "C", "C", "C", "C", "C", "C", "Ti", "Ti", "Ti", "Ti", "Ti", "Ti", "Ti", "Ti", "Ti", "Ti", "Ti", "Ti", "C", "C", "C", "C", "C", "C", "C", "C", "C", "C", "C", "C", "Ti", "Ti", "Ti", "Ti", "Ti", "Ti", "Ti", "Ti", "Ti", "Ti", "Ti", "Ti", "C", "C", "C", "C", "C", "C", "C", "C", "C", "C", "C", "C", "Ti", "Ti", "Ti", "Ti", "Ti", "Ti", "Ti", "Ti", "Ti", "Ti", "Ti", "Ti", "C", "C", "C", "C", "C", "C", "C", "C", "C", "C", "C", "C"], "positions_A": [[-10.482, -13.01, 22.687], [-10.465, -11.117, 24.367], [-10.456, -11.091, 21.037], [-12.112, -10.148, 22.712], [-12.121, -8.258, 24.403], [-12.108, -8.23, 21.079], [-13.772, -7.29, 22.74], [-13.797, -5.375, 24.39], [-13.791, -5.394, 21.066], [-7.179, -13.019, 22.682], [-7.158, -11.122, 24.359], [-7.156, -11.108, 21.019], [-8.806, -10.162, 22.711], [-8.808, -8.268, 24.398], [-8.81, -8.253, 21.068], [-10.464, -7.305, 22.749], [-10.481, -5.387, 24.397], [-10.493, -5.422, 21.069], [-12.137, -4.446, 22.724], [-12.132, -2.526, 24.361], [-12.135, -2.56, 21.03], [-3.89, -13.0, 22.671], [-3.874, -11.111, 24.356], [-3.862, -11.072, 21.016], [-5.514, -10.147, 22.698], [-5.522, -8.258, 24.391], [-5.513, -8.228, 21.055], [-7.17, -7.297, 22.731], [-7.186, -5.381, 24.382], [-7.204, -5.407, 21.046], [-8.841, -4.446, 22.711], [-8.829, -2.526, 24.349], [-8.844, -2.557, 21.008], [-5.55, -4.431, 22.704], [-5.545, -2.517, 24.348], [-5.545, -2.526, 21.014], [-6.04, -1.912, 17.727], [-3.025, -0.949, 17.712], [-0.008, 0.003, 17.732], [-5.216, -4.766, 17.71], [-2.196, -3.801, 17.715], [0.83, -2.85, 17.738], [-4.405, -7.626, 17.715], [-1.374, -6.662, 17.714], [1.657, -5.709, 17.72], [-3.58, -10.486, 17.732], [-0.554, -9.524, 17.711], [2.467, -8.57, 17.714], [-5.506, -9.528, 17.816], [-2.481, -8.577, 17.81], [0.543, -7.611, 17.809], [-7.972, -0.956, 17.821], [-1.655, -11.433, 17.811], [1.364, -10.469, 17.811], [-7.138, -3.811, 17.816], [-4.115, -2.86, 17.809], [-1.097, -1.896, 17.814], [-6.32, -6.669, 17.812], [-3.291, -5.717, 17.808], [-0.268, -4.752, 17.813], [-7.972, -0.952, 15.618], [-1.649, -11.427, 15.618], [1.374, -10.475, 15.618], [-7.147, -3.809, 15.618], [-4.124, -2.857, 15.618], [-1.1, -1.904, 15.618], [-6.323, -6.666, 15.618], [-3.299, -5.714, 15.618], [-0.275, -4.761, 15.618], [-5.498, -9.523, 15.618], [-2.474, -8.57, 15.618], [0.55, -7.618, 15.618], [2.474, -8.57, 15.649], [-4.398, -7.618, 15.649], [-1.374, -6.666, 15.649], [3.299, -11.427, 15.649], [-3.574, -10.475, 15.649], [-0.55, -9.523, 15.649], [0.825, -2.857, 15.649], [-6.048, -1.904, 15.649], [-3.024, -0.952, 15.649], [1.649, -5.714, 15.649], [-5.223, -4.761, 15.649], [-2.199, -3.809, 15.649], [0.0, 0.0, 13.479], [-3.574, -10.475, 13.479], [-0.55, -9.523, 13.479], [0.825, -2.857, 13.479], [-6.048, -1.904, 13.479], [-3.024, -0.952, 13.479], [1.649, -5.714, 13.479], [-5.223, -4.761, 13.479], [-2.199, -3.809, 13.479], [2.474, -8.57, 13.479], [-4.398, -7.618, 13.479], [-1.374, -6.666, 13.479], [0.55, -7.618, 13.491], [-6.323, -6.666, 13.491], [-3.299, -5.714, 13.491], [1.374, -10.475, 13.491], [-5.498, -9.523, 13.491], [-2.474, -8.57, 13.491], [-1.1, -1.904, 13.491], [-7.972, -0.952, 13.491], [-1.649, -11.427, 13.491], [-0.275, -4.761, 13.491], [-7.147, -3.809, 13.491], [-4.124, -2.857, 13.491], [1.374, -10.475, 11.334], [-5.498, -9.523, 11.334], [-2.474, -8.57, 11.334], [-1.1, -1.904, 11.334], [-7.972, -0.952, 11.334], [-1.649, -11.427, 11.334], [-0.275, -4.761, 11.334], [-7.147, -3.809, 11.334], [-4.124, -2.857, 11.334], [0.55, -7.618, 11.334], [-6.323, -6.666, 11.334], [-3.299, -5.714, 11.334], [-1.374, -6.666, 11.32], [1.649, -5.714, 11.32], [-5.223, -4.761, 11.32], [-0.55, -9.523, 11.32], [2.474, -8.57, 11.32], [-4.398, -7.618, 11.32], [-3.024, -0.952, 11.32], [3.299, -11.427, 11.32], [-3.574, -10.475, 11.32], [-2.199, -3.809, 11.32], [0.825, -2.857, 11.32], [-6.048, -1.904, 11.32], [-0.55, -9.523, 9.195], [2.474, -8.57, 9.195], [-4.398, -7.618, 9.195], [-3.024, -0.952, 9.195], [3.299, -11.427, 9.195], [-3.574, -10.475, 9.195], [-2.199, -3.809, 9.195], [0.825, -2.857, 9.195], [-6.048, -1.904, 9.195], [-1.374, -6.666, 9.195], [1.649, -5.714, 9.195], [-5.223, -4.761, 9.195], [-3.299, -5.714, 9.163], [-0.275, -4.761, 9.163], [-7.147, -3.809, 9.163], [-2.474, -8.57, 9.163], [0.55, -7.618, 9.163], [-6.323, -6.666, 9.163], [-1.649, -11.427, 9.163], [1.374, -10.475, 9.163], [-5.498, -9.523, 9.163], [-4.124, -2.857, 9.163], [-1.1, -1.904, 9.163], [-7.972, -0.952, 9.163], [-2.474, -8.57, 7.096], [0.55, -7.618, 7.096], [-6.323, -6.666, 7.096], [-1.649, -11.427, 7.096], [1.374, -10.475, 7.096], [-5.498, -9.523, 7.096], [-4.124, -2.857, 7.096], [-1.1, -1.904, 7.096], [-7.972, -0.952, 7.096], [-3.299, -5.714, 7.096], [-0.275, -4.761, 7.096], [-7.147, -3.809, 7.096], [-5.223, -4.761, 6.991], [-2.199, -3.809, 6.991], [0.825, -2.857, 6.991], [-4.398, -7.618, 6.991], [-1.374, -6.666, 6.991], [1.649, -5.714, 6.991], [-3.574, -10.475, 6.991], [-0.55, -9.523, 6.991], [2.474, -8.57, 6.991], [-6.048, -1.904, 6.991], [-3.024, -0.952, 6.991], [3.299, -11.427, 6.991]]}}], "run_times": ["starting structure from the learned potential PET-MAD, 2 runs (156 to 180 atoms): 73 to 76 s each on 16 vCPUs (AMD EPYC).", "r²SCAN+rVV10 relaxation in our DFT code, 2 runs (156 to 180 atoms): 435 to 1,285 s each on 60 vCPUs (AMD EPYC).", "r²SCAN+rVV10 single point in our DFT code, 2 runs (156 to 180 atoms): 282 to 424 s each on 60 vCPUs (AMD EPYC).", "r²SCAN+rVV10 single points on the whole and its two parts in our DFT code, 2 runs (156 to 180 atoms): 274 to 409 s each on 60 vCPUs (AMD EPYC)."]}